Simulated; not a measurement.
{"formula": "Ag2TeS3", "space_group": "Cc", "property": "Pockels effect", "method": {"name": "r²SCAN perturbation theory for χ⁽²⁾, the Raman tensors, the Born charges and the vibrations at Γ, in a clamped cell at 0 K and at low optical frequency", "program": "The DFT code, with our own scripts for combining those by Veithen, Gonze and Ghosez's formula", "known_error": "In our tests on ten bulk crystals with gaps over 1.5 eV in r²SCAN, a main entry was typically 16% from the measured one and 0.6 to 1.3 times it, but three or four times off against films of AlN and GaN, and other entries were rougher."}, "notes": ["r is in Voigt's notation, with x along a, y along b and z normal to both. Symmetry gives the entries that aren't listed, and all change sign in the inverted crystal.", "Each largest value is over all polarisations of the light and directions of the field. The field's sense, which isn't given, is the one that makes r positive, and its parts' signs follow that.", "A field E changes the refractive index n by −n³rE/2.", "The electrons' and the ions' parts are given for the six largest entries only.", "The values leave out spin–orbit coupling.", "The remaining notes are on the crystal's structure and ground state.", "r²SCAN puts Cu's and Ag's filled d levels too high, so such a compound's gap is typically 0.6 to 1.1 eV too narrow, and can close."], "structure": {"cell": {"a": 6.832, "b": 11.562, "c": 7.987, "beta": 115.79}, "sites": [["Ag", "4a", 0, 0.0499, 0], ["Ag", "4a", 0.004, 0.2808, 0.455], ["Te", "4a", 0.0149, 0.3954, 0.9857], ["S", "4a", 0.2308, 0.2287, 0.1007], ["S", "4a", 0.2598, 0.4601, 0.6801], ["S", "4a", 0.281, 0.128, 0.6375]], "relaxed_in": "r²SCAN", "starting_structure": "a measured one from the Crystallography Open Database"}, "values": {"largest_r_pm_per_V": 9.22, "largest_n3r_pm_per_V": 178, "largest_n3r_over_the_permittivity_along_the_field_pm_per_V": 17.6, "of_the_largest_r": {"light_polarised": "at θ = 18° from z and φ = 180° from x", "field": "at θ = 19° from z and φ = 180° from x", "electrons_part_pm_per_V": 3.78, "ions_part_pm_per_V": 5.44, "clamped_permittivity_along_the_field": 10.2, "vibrations_that_give_most": [{"frequency_cm-1": 166, "part_pm_per_V": 1.48, "kinetic_energy": "86% on S"}, {"frequency_cm-1": 223, "part_pm_per_V": 0.97, "kinetic_energy": "85% on S and 11% on Ag"}, {"frequency_cm-1": 32, "part_pm_per_V": 0.93, "kinetic_energy": "84% on Ag"}]}, "r_pm_per_V": {"r33": 7.79, "r21": -3.38, "r62": -2.9, "r53": -2.71, "r31": -2.61, "r11": 1.6, "r42": 1.53, "r51": 1.43, "r13": 0.72, "r23": 0.65}, "electrons_parts_pm_per_V": {"r33": 1.72, "r21": -2.14, "r62": -2.19, "r53": -2.36, "r31": -2.64, "r11": 1.44}, "ions_parts_pm_per_V": {"r33": 6.07, "r21": -1.24, "r62": -0.71, "r53": -0.35, "r31": 0.03, "r11": 0.15}, "refractive_indices_for_light_polarised": {"at θ = 9° from z and φ = 180° from x": 2.679, "at θ = 81° from z and φ = 0° from x": 2.852, "along b": 2.881}}, "ground_state": {"method": "r²SCAN", "program": "dft", "energy_above_hull_meV_per_atom": 0, "magnetic_order": "none"}, "notes_on_the_results": {"notes": ["The electrons' response keeps r²SCAN's own gap, which is about 1.6 eV on its k-mesh, though a mesh can miss the band edges. The cell is clamped, as above its acoustic resonances, so the part that a piezoelectric strain adds is left out.", "The product n³r is largest for about the same light and field as r.", "The ratio of n³r to the clamped permittivity along the field is largest for about the same light and field as r."]}, "run_times": {"this_property": ["r²SCAN DFPT Raman tensors and χ⁽²⁾ with their ground state (12 atoms, 48 k-points, 180-point k-mesh for the density and further k-points of its own for the field's response): 4.9 min on 16 vCPUs (AMD EPYC).", "r²SCAN DFPT Γ-point phonons, permittivity and Born charges with their ground state (12 atoms, 63 k-points, further k-points of its own for the field's response): 84 s on 16 vCPUs (AMD EPYC).", "Together these used 1.7 vCPU-hours."]}}